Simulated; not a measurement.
{"formula": "Cu2NiSiO5", "space_group": "C2/m", "property": "surface energy and band edges", "of": {"face": "(1 1 0)", "termination": "half a plane of Cu, with O at 0.21 Å, O at 0.34 Å, NiSi at 1.17 Å and O at 1.84 Å beneath it as cut"}, "method": {"name": "r²SCAN+U (U = 2.4 eV on Ni) on a slab", "program": "dft"}, "notes": ["The cut leaves half of one plane on each side, and a face that ends in a whole plane can have very different values.", "The cut breaks 9.8 Cu–O (1.88 to 2.14 Å) and 4.9 Ni–O (2.04 to 2.05 Å) bonds per nm², for the two new faces together.", "With a U, the d or f electrons at a face may have several states, and no other was sought.", "The slab is bare and stoichiometric. A learned potential (PET-OMat) chose its cut and starting positions, from which r²SCAN+U relaxed it, with its middle held.", "The remaining notes are on the crystal's structure and ground state.", "r²SCAN binds monovalent Cu in oxides too weakly against divalent Cu and the metal, by about 0.1 eV for each Cu atom in our test against measurement. So it makes Cu₂O unstable against CuO and Cu, though the real one is stable.", "r²SCAN+U can choose the wrong magnetic order, or give one to a crystal that really has none."], "caution": "Some of these results are doubtful; see the notes after them.", "values": {"surface_energy_J_per_m2": null, "ionisation_energy_eV": null, "electron_affinity_eV": null}, "structure": {"cell": {"a": 9.343, "b": 6.249, "c": 7.91, "beta": 118.78}, "sites": [["Cu", "4e", 0.25, 0.25, 0], ["Cu", "4i", 0.1122, 0, 0.1997], ["Ni", "4h", 0, 0.2624, 0.5], ["Si", "4i", 0.2719, 0, 0.648], ["O", "4i", 0.1048, 0, 0.4335], ["O", "4i", 0.1288, 0, 0.9702], ["O", "4i", 0.4353, 0, 0.6276], ["O", "8j", 0.2433, 0.2174, 0.7447]], "relaxed_in": "r²SCAN+U (U = 2.4 eV on Ni)", "starting_structure": "a calculated one from the Open Quantum Materials Database", "slab": {"atoms": 180, "thickness_A": 24.8, "surface_cell": {"a": 7.91, "b": 10.85, "gamma": 108.3}}}, "ground_state": {"method": "r²SCAN+U", "program": "dft", "energy_above_hull_meV_per_atom": 42, "magnetic_order": "antiferromagnetic"}, "notes_on_the_results": {"notes": ["Those differ slightly, which adds to the error of any difference between the runs, and can by itself fail a check.", "The slab, or the cell that it's set against, may not have kept the crystal's state of spins and orbitals, since the slab has under a quarter of that cell's gap. So its figures are unreliable, and none is given as a value.", "The remaining notes are on the crystal's structure and ground state.", "In its magnetic order, a distortion shifts atoms by up to 0.02 Å, which is averaged out in the structure that is given.", "The crystal has moments on Cu, which has no U, and in our tests on such compounds the gap in r²SCAN+U was typically a third of HSE06's."], "on_the_method": {"known_error": "None applies, since it gives no value."}}, "run_times": {"this_property": ["The learned potential PET-OMat, first guess at the structure, which DFT may not use (36 atoms): 17 s on 4 vCPUs (AMD EPYC).", "The learned potential PET-OMat, screening and relaxations of candidate slabs, 6 runs: from 10 s (at most 96 atoms) to 16 min (at most 200 atoms, 10 faces) on 16 vCPUs (AMD EPYC), summing to 29 min.", "r²SCAN+U single point, 22 runs (spin-polarised): from 32 s (36 atoms, 48 k-points) to 14 min (180 atoms, 12 k-points, cell with vacuum) on 16 vCPUs (AMD EPYC), summing to 1.7 h.", "r²SCAN+U relaxation in a fixed cell, 8 runs (spin-polarised, cell with vacuum): from 1.7 min (72 atoms, 6 k-points, 5 steps) to 17 min (180 atoms, 9 k-points, 6 steps) on 16 vCPUs, summing to 67 min.", "r²SCAN+U single point with band energies, 5 runs (spin-polarised): from 25 s (36 atoms, 24 k-points, bands at 1 k-point) to 22 min (180 atoms, 12 k-points, bands at 17 k-points, cell with vacuum) on 16 vCPUs (AMD EPYC), summing to 75 min.", "HSE06 single point with band energies (36 atoms, 24 k-points, bands at 4 k-points, spin-polarised): 2.4 min on 32 vCPUs (AMD EPYC).", "HSE06 single point, 4 runs (spin-polarised, cell with vacuum): from 7.1 min (72 atoms, 6 k-points) to 23 min (108 atoms, 6 k-points) on 16 vCPUs (AMD EPYC), summing to 56 min.", "r²SCAN+U single point, with its SCF unconverged (180 atoms, 6 k-points, spin-polarised, cell with vacuum): 2.3 h on 32 vCPUs (AMD EPYC).", "r²SCAN+U single point (180 atoms, 6 k-points, spin-polarised, cell with vacuum): 11 h on 32 vCPUs (AMD EPYC).", "Together these used 521 vCPU-hours.", "These runs were for 5 cuts of its faces together."]}}